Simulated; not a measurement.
{"formula": "Ag2GeP2", "space_group": "I-42d", "property": "optical response and colour of a metal", "method": {"name": "r²SCAN", "program": "dft", "known_error": "In our tests on 21 metals, its reflectance near 633 nm missed the measured one by 4 percentage points in the median, but by 19 to 28 in copper, TiN and AuAl₂, and in an earlier test by 38 in VN."}, "notes": ["The spectrum is that of independent particles, without local fields or spin–orbit coupling. The free electrons' damping isn't calculated, but taken as 0.1 eV. The transitions between bands are smeared by 0.1 eV, and their lifetimes, which would smooth peaks and dips, are left out.", "A reflectance is a flat surface's at normal incidence, and the colour is that of its mirror reflection in daylight. They and ε are means over polarisations. The film is free-standing and has that mean ε, and the sunlight is AM1.5G. The sphere is far smaller than the wavelength, and a value for a range is a mean over photon energy.", "r²SCAN puts the filled d bands of Ag too high, so any transitions from them begin too low, in a true metal by some tenths of an eV."], "caution": "Some of these results are doubtful; see the notes after them.", "structure": {"cell": {"a": 6.686, "c": 8.605}, "sites": [["Ag", "8d", 0.4436, 0.25, 0.125], ["Ge", "4a", 0, 0, 0], ["P", "8d", 0.819, 0.25, 0.125]], "relaxed_in": "r²SCAN", "starting_structure": "a guess, made by putting other elements into another crystal's structure, and relaxing or resizing it with learned potentials"}, "values": {"unscreened_plasma_energy_of_free_electrons_eV": null, "polarisation_of_plasmon_and_onset": "none, as they are those of the mean ε", "lowest_plasmon_eV": null, "interband_onset_eV": 1.53, "reflectance_percent": {"450 nm": 48, "550 nm": 48, "633 nm": 42, "650 nm": 41}, "permittivity_at_633_nm": {"ε1": 22, "ε2": 2.9}, "interband_ε2": {"0.5 eV": 0.11, "0.75 eV": 0.44, "1 eV": 0.61, "1.25 eV": 0.69, "1.5 eV": 0.94, "2 eV": 3.3, "3 eV": 20, "5 eV": 10}, "colour_CIELAB": {"L*": 74, "a*": -3, "b*": -1, "C*": 4}, "sunlight_absorbed_by_an_opaque_piece_percent": 59, "daylight_through_a_10_nm_film_percent": 26, "width_of_hyperbolic_range_eV": 0.0, "absorption_of_a_small_sphere_in_water_um2_per_um3": {"400 to 700 nm": 4.8, "700 to 1350 nm": 0.33}, "mean_interband_ε2_from_800_to_2500_nm": 0.58}, "ground_state": {"method": "r²SCAN", "program": "dft", "energy_above_hull_meV_per_atom": 36, "magnetic_order": "none"}, "notes_on_the_results": {"notes": ["In this method it is a semimetal, whose few free carriers depend on how the Fermi level is smeared. Their plasma energy comes out about 0.3 eV (0.3 across c and 0.4 along c), which is too rough to count as a value, and the plasmon gets none either.", "Up to 8 eV, the mean ε₂ of the transitions between bands has a local peak of 23 at 3.2 eV. It first reaches 1 at 1.53 eV.", "The absorption of a small sphere of it in water has no strong, clear peak between 0.5 and 5 eV, but rises to 52 μm² per μm³ by 5 eV. The sphere's plasmon needs ε₁ near −3.5 and a small ε₂.", "From 4.38 eV to 4.62 eV, ε₁ is negative for one polarisation and positive for another, and that is the widest of several such stretches. But to count as hyperbolic it has to be larger in size than ε₂ in both, and no such range is 0.05 eV wide. Within that stretch it comes nearest at 4.52 eV, where ε is −0.96 + 14i across c and 0.67 + 11i along c.", "The remaining notes are on the crystal's structure and ground state.", "The ground state's bands, in r²SCAN, touch or overlap only slightly, and that functional can close a real gap."]}, "run_times": {"this_property": ["r²SCAN single point with independent-particle optics (10 atoms, 7×7×7 k-mesh, 56 empty bands): 25 min on 4 vCPUs (AMD EPYC)."]}}